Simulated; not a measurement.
{"property": "capture of carriers at a defect's level", "host": "4H-SiC", "formula": "SiC", "space_group": "P6_3mc", "defect": "C on a site of Si next to P on a site of Si", "symbol": "C_Si–P_Si", "level": "(0/-1)", "lies_on": "the quasi-cubic site of Si and the quasi-cubic site of Si", "series": ["Capture at the levels of C_Si–P_Si in 4H-SiC", "Capture at the (0/-1) level of C_Si in 4H-SiC, alone and with a neighbouring defect", "Capture at the (0/-1) level of P_Si in 4H-SiC, alone and with a neighbouring defect"], "method": "Every value is calculated by DFT, and not measured, in our plane-wave PAW DFT code. Each is under its method's name: the screened hybrid HSE06; DD-r²SCAN, which is r²SCAN with a share of 1/ε∞ = 0.151 of unscreened exact exchange; the middle-range hybrid HISS; or plain r²SCAN, whose gap is too narrow. The cell has 160 sites, on r²SCAN's lattice, with a shifted 2×2×2 k-mesh and smooth cutoffs centred on 390 eV (HSE06, DD-r²SCAN, HISS and r²SCAN). Each charge's start came from a search of many sites, shapes and spins in r²SCAN and HSE06, on an earlier build. HSE06 relaxed those starts. To find two states that a downhill path joins, one charge's structure is then given the other charge and relaxed. Each method relaxed both states at those spins, and followed each along the line through the minima, with closed shells kept unpolarised. Lower electronic states were searched for at both minima's structures, and not at the other points. The points take a looser SCF tolerance than the default, which moved a test's energy by under 0.2 meV. Where the carrier leaves its orbital on the defect, the difference of the two curves is extended as a straight line. Levels have Kumagai and Oba's correction (Phys. Rev. B 89, 195205), and count from that method's own band edges. The ions beyond the cell are added, as a second vibration that a point charge displaces, to the relaxation energies, Huang–Rhys factors, light, barriers and cross-sections. Cross-sections follow Alkauskas, Yan and Van de Walle (Phys. Rev. B 90, 075202), on each method's anharmonic curves. All take HSE06's electron–phonon coupling with the bands within 26 meV of the edge, uncorrected for the cell's charge, and a point charge's Sommerfeld factor at HSE06's harmonic mean mass. That analysis is by our own code. There is no spin–orbit coupling, dispersion term, vibrational entropy or narrowing of the gap by vibrations.", "lab_check": {"result": "This kind missed most of the marks that were set before it was compared with measurements. Only its levels passed. The figures are HSE06's, mostly for Si, Ge and GaN, and no gate oxide or silicon nitride was checked.", "levels": "Passed in HSE06 and DD-r²SCAN, and missed in the other two. 55 of 57 were found, and missed by 0.13 eV on average (10% of the gap), and by up to 0.67. DD-r²SCAN's missed by 0.13, HISS's by 0.18 and r²SCAN's by 0.28. Differences within a host missed by 0.14 eV, which is 90% of their mean size, though those over 0.2 eV had the right sign in 93% of pairs. The only three in oxides (Ga₂O₃ and ZnO) were all about 0.4 eV too shallow (34 to 71% of their depth). HSE06's gaps of GaN and AlN are 8% too narrow, and the other hybrids' 5 to 16% too wide. Oxides' gaps may be further off.", "relaxation_energies": "Missed. 20 were too large by 0.17 eV on average (53% of the measured mean), as an offset and not a factor, and the other hybrids' were larger still. In GaN about 0.07 eV of that comes from how the measured ones are defined. Changes within a host were good to 28%, and those over 0.1 eV had the right sign in 96% of pairs. Ten phonon energies were 37% too low, largely as they leave out the ions beyond the cell.", "light": "Missed. All 16 energies were too low, by 0.45 eV on average (17%; DD-r²SCAN's missed by 12% and HISS's by 11%) and by up to 1.3 in ZnO, though changes over 0.2 eV within a host all had the right sign. Ten widths in GaN were within 11% on average, but their order was unreliable.", "cross_sections": "Missed badly. 30 of 44 got a value. The 16 that release under three times their relaxation energy were off by a median factor of 10, and by up to 10⁵. The other 14 were off by a median factor of about 6,000, and by up to 10¹⁰ or more, nearly all too low, as were all 7 at attractive centres.", "barriers": "Missed. The cross-sections' own had a value for only 11, which missed by 0.02 eV on average, or as much as their size. Of the 16 classical barriers on the curves, 8 were under 0.1 eV, and the rest were 0.12 to 2.3 eV. So a high barrier or a small cross-section here doesn't show that the real capture is slow."}, "known_error": "A random sample, of 69 levels of 25 defects, was repeated in HSE06 in a cell about twice as large, at one k-point. In gaps over 2 eV the levels moved by 0.3% of the gap on average, the relaxation energies by 1.5% of their mean and the barriers by 5% of theirs. In narrower gaps those were 1.3%, 7% and 27%, the last mostly in a few cases. Cross-sections typically moved under twofold, but at worst by over 10⁵ (in Ge). By the later, fuller set of those repeats, about one in nine distances between the minima, and one in seven Huang–Rhys factors, moved by 10% or more. Searching 26 crossings in all coordinates changed their barriers by about 20% of their mean, and lowered 5 by over 0.1 eV. In a small cell, VASP's HSE06 repeated 172 sums of the two relaxation energies to 0.3% of their mean in the wider gaps, and to 0.5% in the narrower. In one more it ended in another electronic state, and was 55% higher. A barrier that rests on an extended curve is rough. Searching 61 defects again, with three times the random moves, found a lower state at 7 of their 183 stable charges (4%).", "definitions": "Q is the mass-weighted distance along the straight line from the higher charge's minimum (x = 0) to the lower's (x = 1). A charge's relaxation energy is its energy at the other's structure above its own minimum. Its phonon energy is from the cell's curvature along Q about that minimum, and its Huang–Rhys factor counts the phonons in its relaxation. A barrier on the curves is the least classical energy at which the two states meet, with the carrier at its band's edge. Tunnelling or a crossing off the line can make a real activation energy far lower, and a repulsive centre's field adds to it. Marcus's is (released − λ)²/4λ, for the mean relaxation energy λ, where the two are within twofold. A capture is inverted if it releases more than the final charge's relaxation energy. Light's energies are vertical ones, between the level and that band's edge. They're given where they lie in the gap and both charges keep the carrier on the defect, and don't show that it glows. A width is at half height, for a Gaussian. It takes one vibration along the line for all those in the cell, and so is narrower than they would give wherever soft and stiff ones both take part. A cross-section is for direct capture by many phonons alone, into one final structure, and is the coefficient over √(3kT/m), with the density-of-states mass. It leaves out capture through excited or hydrogen-like states, other vibrations, Auger capture and light, so a real one can be far larger. The carrier is taken to be in its band, though many oxides trap holes by themselves. A host's atom between the sites, with an empty site beside it, has sometimes just swung aside by about 1 Å, with its bonds whole. A small v is a vacancy.", "notes_with_values_in_HSE06_unless_they_name_another_method": ["Some of these results are doubtful; see the notes after them."], "band_gap_eV": {"HSE06": 3.14, "DD-r²SCAN": 3.5, "HISS": 3.68, "r²SCAN": 2.61}, "level_above_valence_band_eV": {"HSE06": 2.94, "DD-r²SCAN": 3.15, "HISS": 3.37, "r²SCAN": 2.57}, "distance_between_the_minima_u½Å": {"HSE06": 1.21, "DD-r²SCAN": 1.28, "HISS": 1.27, "r²SCAN": 1.23}, "longest_move_of_an_atom_Å": {"HSE06": 0.29, "DD-r²SCAN": 0.3, "HISS": 0.29, "r²SCAN": 0.3}, "part_of_each_relaxation_energy_from_ions_beyond_the_cell_eV": 0.09, "states": [{"charge": 0, "net_spin_μB": 1, "structure_in_HSE06": "One C lies 0.51 Å from a 4-fold site of Si, with 3 C at 1.57 Å. One P lies on a 4-fold site of Si, with 4 C at 1.71 to 1.84 Å. Those two atoms are 3.53 Å apart.", "relaxation_energy_eV": {"HSE06": 0.8, "DD-r²SCAN": 0.9, "HISS": 0.95, "r²SCAN": 0.79}, "phonon_energy_meV": {"HSE06": 61, "DD-r²SCAN": 61, "HISS": 63, "r²SCAN": 60}, "Huang_Rhys_factor": {"HSE06": 12.0, "DD-r²SCAN": 14.0, "HISS": 14.0, "r²SCAN": 12.0}}, {"charge": -1, "net_spin_μB": 0, "structure_in_HSE06": "One C lies 0.80 Å from a 4-fold site of Si, with 3 C at 1.60 Å. One P lies on a 4-fold site of Si, with 4 C at 1.70 to 1.84 Å. Those two atoms are 3.78 Å apart.", "relaxation_energy_eV": {"HSE06": 0.52, "DD-r²SCAN": 0.58, "HISS": 0.64, "r²SCAN": 0.45}, "phonon_energy_meV": {"HSE06": 59, "DD-r²SCAN": 61, "HISS": 64, "r²SCAN": 56}, "Huang_Rhys_factor": {"HSE06": 8.0, "DD-r²SCAN": 8.8, "HISS": 9.3, "r²SCAN": 7.3}}], "electron_capture": {"reaction": "C_Si–P_Si(0) + e⁻ → C_Si–P_Si(-1)", "centre": "neutral", "energy_released_eV": {"HSE06": 0.2, "DD-r²SCAN": 0.35, "HISS": 0.31, "r²SCAN": 0.03}, "barrier_on_the_curves_eV": {"HSE06": 0.07, "DD-r²SCAN": 0.04, "HISS": 0.06}, "Marcus's_barrier_eV": {"HSE06": 0.08, "DD-r²SCAN": 0.05, "HISS": 0.07, "r²SCAN": 0.14}, "absorbed_light_that_frees_the_carrier_eV": {"HSE06": 1.01, "DD-r²SCAN": 1.25, "HISS": 1.26, "r²SCAN": 0.82}, "direct_multiphonon_cross_section_at_300_K_cm²": {"HSE06": 1.9e-15, "DD-r²SCAN": 7e-15, "HISS": 2.7e-15, "r²SCAN": 1.2e-16}, "its_range_among_the_hybrids_in_decades": 0.6, "in_HSE06": {"coupling_eV_per_u½Å": 0.085, "coupling_taken_at": "C_Si–P_Si(-1)", "Sommerfeld_factor_at_300_K": 1.0, "coefficient_at_300_K_cm³_per_s": 3.8e-08, "cross_section_cm²": {"150 K": 2.2e-15, "450 K": 1.9e-15}, "its_activation_energy_near_300_K_eV": 0.0}}, "hole_capture": {"reaction": "C_Si–P_Si(-1) + h⁺ → C_Si–P_Si(0)", "centre": "attractive", "energy_released_eV": {"HSE06": 2.94, "DD-r²SCAN": 3.15, "HISS": 3.37, "r²SCAN": 2.57}, "barrier_rests_on_an_extended_curve_in": "HSE06, DD-r²SCAN, HISS and r²SCAN", "Marcus's_barrier_eV": {"HSE06": 1.97, "DD-r²SCAN": 1.98, "HISS": 2.1, "r²SCAN": 1.53}, "emitted_light_eV": {"HSE06": 2.13, "DD-r²SCAN": 2.26, "HISS": 2.42, "r²SCAN": 1.78}, "its_width_at_0_K_eV": {"HSE06": 0.61, "DD-r²SCAN": 0.65, "HISS": 0.67, "r²SCAN": 0.61}, "doubts_on_the_cross_section": "In HSE06 the capture releases over three times its relaxation energy, where one vibration gives far too little, and other routes usually take over. An attractive centre often captures much faster through its hydrogen-like states.", "direct_multiphonon_cross_section_at_300_K_cm²": {"HSE06": 4.5e-22, "DD-r²SCAN": 2.1e-22, "HISS": 5e-23, "r²SCAN": 2.9e-20}, "its_range_among_the_hybrids_in_decades": 1.0, "in_HSE06": {"coupling_eV_per_u½Å": 0.017, "coupling_taken_at": "C_Si–P_Si(0)", "Sommerfeld_factor_at_300_K": 13.0, "coefficient_at_300_K_cm³_per_s": 4.1e-15, "cross_section_cm²": {"150 K": 2.7e-22, "450 K": 1.7e-21}, "its_activation_energy_near_300_K_eV": 0.06}}, "agreement_between_methods": {"the_level_lies": {"in the gap's upper half": "HSE06, DD-r²SCAN, HISS and r²SCAN"}, "the_lower_barrier_on_the_curves_is": {"the electron's": "HSE06, DD-r²SCAN, HISS and r²SCAN"}, "the_electron's_capture_is": {"not inverted": "HSE06, DD-r²SCAN, HISS and r²SCAN"}, "the_hole's_capture_is": {"inverted": "HSE06, DD-r²SCAN, HISS and r²SCAN"}, "range_of_λ_among_the_hybrids_as_percent_of_its_mean": 18}, "atoms_in_HSE06": {"orbital_that_takes_the_carrier": "By Löwdin's projections at x = 0.5 and one k-point, which can make like atoms differ, it has 45% on C1 (mostly p), and 6% on the half of the atoms that is furthest from the defect.", "bonds_and_near_distances_that_change_most_Å_from_0_to_-1": ["Si3–C11 1.903 → 1.954", "Si2–C10 1.896 → 1.944", "Si1–C9 1.885 → 1.934", "Si3–C4 1.901 → 1.867", "C3–Si2 1.899 → 1.866", "C3–C1 1.566 → 1.599"], "columns": "atom | place at x = 0, in Å from the defect's middle | move to x = 1, in Å | moments at x = 0 and 1, in μB | Bader charges likewise", "nearest_atoms": ["C1 | 0.75 1.59 0.11 | 0.00 0.27 0.10 | 0.44 0.00 | -0.04 -0.29", "P1 | -0.75 -1.59 -0.11 | 0.00 0.00 0.00 | 0.01 0.00 | 2.66 2.67", "C2 | -0.60 1.97 -0.59 | -0.03 0.00 -0.01 | 0.04 0.00 | -2.06 -2.16", "C3 | 2.10 1.98 -0.59 | 0.03 0.01 -0.01 | 0.04 0.00 | -2.06 -2.16", "C4 | 0.75 1.20 1.62 | 0.00 -0.01 0.03 | 0.03 0.00 | -2.07 -2.17", "C5 | 0.68 -0.91 -0.74 | 0.00 -0.02 0.00 | 0.04 0.00 | -2.56 -2.60", "C6 | -0.83 -3.33 -0.67 | 0.00 -0.01 0.00 | 0.00 0.00 | -2.64 -2.64", "C7 | -2.26 -0.72 -0.67 | 0.00 -0.01 0.00 | 0.01 0.00 | -2.62 -2.63", "C8 | -0.79 -1.57 1.73 | 0.00 -0.01 0.00 | 0.01 0.00 | -2.62 -2.63", "Si1 | -0.77 3.78 -0.05 | 0.05 -0.04 0.02 | 0.04 0.00 | 2.85 2.85", "Si2 | 2.26 3.79 -0.05 | -0.04 -0.04 0.02 | 0.04 0.00 | 2.84 2.85", "Si3 | 0.74 2.92 2.43 | 0.00 -0.01 -0.06 | 0.04 0.00 | 2.83 2.84", "C9 | -2.32 4.64 -0.69 | 0.01 0.00 0.01 | 0.01 0.00 | -2.86 -2.86", "C10 | 3.82 4.66 -0.70 | -0.01 0.00 0.01 | 0.01 0.00 | -2.85 -2.85", "C11 | 0.74 2.89 4.34 | 0.00 0.01 -0.01 | 0.01 0.00 | -2.86 -2.85"]}, "curves_in_HSE06": {"columns": "x | Q in u½Å | the cell's energy in eV above its own minimum, of C_Si–P_Si(0) | of C_Si–P_Si(-1). Brackets mark a point that the curve leaves out, as one charge's electrons are changing their state there or before it, and a dash one that wasn't obtained.", "points": ["-1.91 | -2.31 | 2.582 | –", "-1.42 | -1.72 | 1.408 | (2.132)", "-0.95 | -1.16 | 0.617 | (1.398)", "-0.46 | -0.56 | 0.139 | 0.823", "0.00 | 0.00 | 0.000 | 0.428", "0.25 | 0.30 | 0.041 | 0.261", "0.50 | 0.61 | 0.166 | 0.127", "0.75 | 0.91 | 0.386 | 0.035", "1.00 | 1.21 | 0.713 | 0.000", "1.51 | 1.83 | 1.764 | 0.194", "1.88 | 2.28 | (2.702) | 0.634", "2.26 | 2.73 | – | 1.421", "2.65 | 3.20 | – | 2.610"]}, "host_crystal": {"primitive_cell_Å": ["3.0779 0.0000 0.0000", "-1.5390 2.6655 0.0000", "0.0000 0.0000 10.0772"], "supercell_matrix": [[0, 4, 0], [2, -1, -1], [-5, -2, 0]], "nearest_image_Å": 12.3, "means_over_directions_in_r²SCAN": {"optical_permittivity": 6.64, "static_permittivity": 10.0, "mean_longitudinal_optical_phonon_meV": 121}, "masses_of_one_band_and_valley_in_HSE06": {"electron": {"density_of_states": 0.35, "harmonic_mean": 0.34}, "hole": {"density_of_states": 1.6, "harmonic_mean": 0.68}}}, "notes_on_the_results": {"notes_with_values_in_HSE06_unless_they_name_another_method": ["C_Si–P_Si(0) is never the lowest charge (a negative U), by at least 0.03 eV: +1 and -1 are equal at 2.97 eV from the valence band's edge."]}, "run_times": ["HSE06 relaxation and search for lower electronic states in our DFT code, 3 runs (160 atoms): 20 to 24 s each on one H100.", "HSE06 in our DFT code: both charges' relaxations, the points of both curves, and the searches for lower electronic states (160 atoms): 169 s on one H100.", "HSE06 relaxation of the perfect supercell, and band edges in the primitive cell, in our DFT code (160 atoms): 12 s on one H200.", "HSE06 electron–phonon couplings with the band edges in our DFT code (160 atoms): 108 s on one H100.", "DD-r²SCAN in our DFT code: both charges' relaxations, the points of both curves, and the searches for lower electronic states (160 atoms): 192 s on one H100.", "DD-r²SCAN relaxation of the perfect supercell, and band edges in the primitive cell, in our DFT code (160 atoms): 15 s on one H100.", "HISS in our DFT code: both charges' relaxations, the points of both curves, and the searches for lower electronic states (160 atoms): 199 s on one H100.", "HISS relaxation of the perfect supercell, and band edges in the primitive cell, in our DFT code (160 atoms): 33 s on one H200.", "r²SCAN in our DFT code: both charges' relaxations, the points of both curves, and the searches for lower electronic states (160 atoms): 811 s on 32 vCPUs (AMD EPYC 9755).", "r²SCAN relaxation of the perfect supercell, and band edges in the primitive cell, in our DFT code (160 atoms): 17 s on 32 vCPUs (AMD EPYC)."]}